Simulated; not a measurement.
{"formula": "CaCd5O6", "space_group": "C2/m", "property": "band gap", "method": {"name": "HSE06, without phonons or spin–orbit coupling, but for the values that name the coupling", "program": "dft", "known_error": "In our tests on 31 oxides and halides of Zn, Cd, Ga, In, Ge, Sn or Sb, HSE06's gap was nearly always narrower than the measured one, by 0.55 eV on average."}, "notes": ["HSE06's band edges were sought on its k-mesh, at points where the ground state's bands lie at or near their edges, and where its own levels pointed to a narrower gap. So a place that symmetry doesn't fix is usually taken from those bands, and is only rough.", "Coordinates of k are in the reciprocal axes of the conventional cell."], "structure": {"cell": {"a": 5.777, "b": 10.01, "c": 5.776, "beta": 109.4}, "sites": [["Ca", "2a", 0, 0, 0], ["Cd", "2d", 0, 0.5, 0.5], ["Cd", "4g", 0, 0.3336, 0], ["Cd", "4h", 0, 0.1685, 0.5], ["O", "4i", 0.2508, 0, 0.7475], ["O", "8j", 0.2492, 0.3325, 0.7509]], "relaxed_in": "r²SCAN", "starting_structure": "a calculated one from the Open Quantum Materials Database"}, "values": {"band_gap_eV": 1.57, "gap_type": "indirect", "valence_top_at": "near k = (0.45, 0, −0.63)", "conduction_bottom_at": "Γ", "least_direct_gap_eV": 1.7, "least_direct_gap_at": "Γ", "band_gap_with_spin_orbit_eV": 1.57}, "ground_state": {"method": "r²SCAN", "program": "dft", "energy_above_hull_meV_per_atom": 0, "band_gap_eV": 0.79, "magnetic_order": "none"}, "notes_on_the_results": {"notes": ["Spin–orbit coupling doesn't change the gap in r²SCAN on this structure, and so is taken not to change HSE06's."]}, "run_times": {"this_property": ["HSE06 single point with band energies (12 atoms, 5×5×5 k-mesh, bands at 7 k-points): 24 s on 16 vCPUs (AMD EPYC).", "r²SCAN+SOC single point with band energies (12 atoms, 96 k-points, with a search for the band edges over many further k-points): 12 s on 16 vCPUs (AMD EPYC).", "Together these used 9.6 vCPU-minutes.", "Of these, the runs added for a study of the band edges with spin–orbit coupling (methods run: r²SCAN+SOC) used 3.2 vCPU-minutes.", "A calculation may also rest on runs that weren't added for it."]}}